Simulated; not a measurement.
{"formula": "YNi3AuB", "space_group": "P6/mmm", "property": "orbital make-up of the electronic states", "method": {"name": "r²SCAN, with Löwdin's projections of the states", "program": "our DFT code", "known_error": "In our tests on 61 crystals, our DFT code and VASP agreed within 0.05 eV on a centre and 1 point on a share nine times in ten, but another choice of orbitals often changes a share by 10 to 60% of itself, and typically moves a centre by 0.1 eV, or by 0.3 for an early metal's d and 0.7 for a metal's p."}, "notes": ["Our DFT code projects the states on free atoms' orbitals, made orthogonal by Löwdin's method, and our own script averages over energy, so counts and shares are approximate.", "A shell's centre is the mean energy of the middle 80% of its filled states, over all its element's atoms, and its marks are the means around their 10% and 90% points. Its count includes its share of the bonds, so a formally empty shell has one too.", "Energies are from the Fermi level, and states are counted down to −12 eV, or −17 for Y 4d and B 2p. A shell may have gaps between its marks, so its centre is a mean and needn't be a level. Weight in a distant band can pull a mark far out, and the centre too.", "Densities of states are of both spins, and are converged to about 5%, except beside narrow peaks and in dips. Those at the Fermi level are averaged over about 0.1 eV, so beside a steep edge they take in its tail.", "The rest of the states lies in shells that aren't named, such as most elements' outer s, or in no orbital, as between the atoms. Most metals' empty p shells aren't projected on, so their neighbours' counts and shares take in part of that weight.", "The d shell of Y is wide enough to take in part of the neighbours' states, so its weight in the filled states and at the Fermi level can be too high.", "These states are calculated without spin–orbit coupling, which would split Au 5d."], "structure": {"cell": {"a": 5.115, "c": 7.138}, "sites": [["Y", "1a", 0, 0, 0], ["Y", "1b", 0, 0, 0.5], ["Ni", "6i", 0.5, 0, 0.3103], ["Au", "2c", "1/3", "2/3", 0], ["B", "2d", "1/3", "2/3", 0.5]], "relaxed_in": "r²SCAN", "starting_structure": "a calculated one, made by putting other elements into a structure from the Materials Project or the Crystallography Open Database and relaxing it with the learned potential PET-OMat"}, "values": {"filled_shells": {"Y 4d": {"electrons_per_atom": 2.1, "centre_eV": -3.21, "lower_mark_eV": -7.0, "upper_mark_eV": -0.6}, "Ni 3d": {"electrons_per_atom": 8.8, "centre_eV": -2.23, "lower_mark_eV": -4.3, "upper_mark_eV": -1.1}, "Au 5d": {"electrons_per_atom": 9.6, "centre_eV": -5.24, "lower_mark_eV": -6.3, "upper_mark_eV": -3.1}, "B 2p": {"electrons_per_atom": 2.8, "centre_eV": -4.49, "lower_mark_eV": -6.7, "upper_mark_eV": -1.6}}, "states_at_the_fermi_level_per_eV_per_atom": 0.45, "mean_states_per_eV_per_atom_in_ranges_from_the_fermi_level": {"−1.5 to 0 eV": 0.91, "−0.3 to 0 eV": 0.46, "0 to 0.3 eV": 0.43, "0 to 1.5 eV": 0.53}, "shares_at_the_fermi_level_percent": {"Ni 3d": 45, "Y 4d": 19, "B 2p": 12, "Au 5d": 3, "the rest": 21}, "states_at_the_fermi_level_per_eV_per_atom_of_its_element": {"Y 4d": 0.51, "Ni 3d": 0.41, "Au 5d": 0.084, "B 2p": 0.33}}, "ground_state": {"method": "r²SCAN", "program": "our DFT code", "energy_above_hull_meV_per_atom": 0, "magnetic_order": "none"}, "notes_on_the_results": {"notes": ["Within 1.5 eV of the Fermi level the density of states, per eV and atom and averaged over about 0.1 eV, is highest (2.41) at −1.40 eV. Within 1.5 eV of the Fermi level it is lowest (0.31) at −0.45 eV."]}, "run_times": {"this_property": ["Our DFT code, r²SCAN single point with density of states (12 atoms, 320 k-points, 2,025-point k-mesh for the density of states): 14 s on 16 vCPUs (AMD EPYC)."]}}